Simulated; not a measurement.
{"formula": "Sc4MgSb5", "space_group": "Immm", "property": "plasma frequency and Fermi velocity", "method": {"name": "r²SCAN+rVV10", "program": "The DFT code and BoltzTraP2 26.3.1", "known_error": "In our tests on 28 metals, its plasma frequencies missed the measured ones by 13% in the median and were mostly too high, most of all in the magnets Fe and FeSn, at 1.7 and 2.6 times the measured."}, "notes": ["BoltzTraP2 interpolated the bands from 410 irreducible k-points. The sums over the Fermi surface are at 300 K, without spin–orbit coupling. The plasma frequency is Drude's, unscreened. All electrons are taken to have one mean free path λ, which isn't calculated. Correlations that make electrons heavier are left out."], "structure": {"cell": {"a": 4.146, "b": 5.863, "c": 20.89}, "sites": [["Sc", "4i", 0, 0, 0.2004], ["Sc", "4i", 0, 0, 0.4011], ["Mg", "2a", 0, 0, 0], ["Sb", "2d", 0.5, 0, 0.5], ["Sb", "4j", 0.5, 0, 0.1028], ["Sb", "4j", 0.5, 0, 0.3004]], "relaxed_in": "r²SCAN+rVV10", "starting_structure": "a calculated one from the Alexandria database"}, "values": {"plasma_frequency_eV": 2.57, "rms_fermi_velocity_1e5_m_per_s": 4.82, "resistivity_times_mean_free_path_1e-16_ohm_m2": 40.1, "lowest_plasma_frequency_eV": 1.94, "highest_plasma_frequency_eV": 3.12, "resistivity_times_mean_free_path_along_best_axis_1e-16_ohm_m2": 27.3, "resistivity_times_mean_free_path_along_worst_axis_1e-16_ohm_m2": 59.5}, "ground_state": {"method": "r²SCAN+rVV10", "program": "dft", "energy_above_hull_meV_per_atom": 59, "magnetic_order": "none"}, "notes_on_the_results": {"notes": ["The plasma frequency is 3.12 eV along a, 2.50 along b and 1.94 along c, with a root mean square of 2.57. On their own k-mesh, these sums have 0.28 states per eV and atom at the Fermi level.", "The resistivity times λ is 27.3 × 10⁻¹⁶ Ω m² along a, 46.8 along b and 59.5 along c, with a harmonic mean of 40.1."]}, "run_times": {"this_property": ["r²SCAN+rVV10 single point with band energies, 5 runs (10 atoms, 240 k-points): from 9 s (bands at 65 k-points) to 46 s (bands at 320 k-points) on 16 vCPUs, summing to 1.9 min.", "BoltzTraP2, band interpolation and Boltzmann transport, 3 runs (10 atoms): from 2 s (5 bands, 65 irreducible k-points) to 4 s (7 bands, 410 irreducible k-points) on 4 vCPUs (AMD EPYC), summing to 9 s.", "Together these used 32 vCPU-minutes."]}}